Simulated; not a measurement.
{"formula": "La2AuIn", "space_group": "P4/mmm", "property": "relaxed structure and formation energy", "method": {"name": "r²SCAN", "program": "dft", "known_error": "On alloys and other crystals with few anions or none in our tests, it missed measured formation enthalpies by 0.05 eV per atom and volumes by 1.5% on average. Its competing phases and elements may have used any of our builds. Put on one zero, their energies agreed within 0.13 meV per atom in nine of ten, but about one magnetic run in fifty ended in another state."}, "notes": ["A learned potential took the relaxation's first steps, and DFT finished it. No distortion of lower symmetry was looked for, except any that an order of spins or orbitals brings, so the crystal may be unstable against one.", "The values with spin–orbit coupling rest on a further run, with no atom moved. All the others leave it out.", "The hull is built from a list of measured and predicted phases of these elements, in the same method. Most of those were relaxed by a learned potential and then loosely by DFT, which in a few left the potential's cell as it was.", "In our tests the cohesive energies of 22 transition metals missed by 0.4 eV per atom on average, and a compound carries its elements' errors in proportion.", "The states at the Fermi level are averaged over about 0.1 eV.", "The formation energy is relative to double hcp La, fcc Au and tetragonal In.", "Our list of phases has no other structure of this formula, so none was compared."], "values": {"formation_energy_eV_per_atom": -0.734, "energy_above_hull_meV_per_atom": 46, "cohesive_energy_eV_per_atom": 4.16, "band_gap_eV": 0.0, "states_at_fermi_level_per_eV_per_atom": 0.78, "unenhanced_sommerfeld_coefficient_mJ_per_K2_per_mol_of_atoms": 1.85, "density_g_per_cm3": 8.48, "volume_Å3_per_atom": 28.85, "magnetic_order": "none", "formation_energy_with_spin_orbit_eV_per_atom": -0.744, "band_gap_with_spin_orbit_eV": 0.0, "states_at_fermi_level_with_spin_orbit_per_eV_per_atom": 0.77, "dimensions_of_bonding": 3, "is_polar": false, "nearest_neighbours_Å": {"La–Au": 3.26, "La–In": 3.44}, "neighbours": {"La": "4 Au at 3.26 Å, 4 In at 3.44 Å and 5 La (1 at 3.75 and 4 at 3.78 Å)", "Au": "8 La at 3.26 Å [cube]", "In": "8 La at 3.44 Å"}, "shortest_distances_of_other_pairs_Å": {"Au–Au": 3.78, "In–In": 3.78}, "lowest_mixture_of_other_formulas": [{"formula": "LaAu", "space_group": "Cmcm", "share_of_atoms": 0.5, "formation_energy_eV_per_atom": -0.9, "structure_is_from": "the Materials Project"}, {"formula": "LaIn", "space_group": "I4/mmm", "share_of_atoms": 0.5, "formation_energy_eV_per_atom": -0.66, "structure_is_from": "our own calculations"}], "energy_above_that_mixture_meV_per_atom": 46}, "structure": {"cell": {"a": 3.776, "c": 8.093}, "sites": [["La", "2g", 0, 0, 0.232], ["Au", "1c", 0.5, 0.5, 0], ["In", "1d", 0.5, 0.5, 0.5]], "relaxed_in": "r²SCAN", "before_relaxation": {"source": "a calculated one from the Alexandria database", "space_group": "P4/mmm", "cell": {"a": 3.785, "c": 8.092}, "sites": [["La", "2g", 0, 0, 0.2311], ["Au", "1c", 0.5, 0.5, 0], ["In", "1d", 0.5, 0.5, 0.5]]}}, "notes_on_the_results": {"notes": ["The relaxed crystal is itself among the listed phases, one from Alexandria.", "No lower state came from starting with parallel or opposed spins."]}, "run_times": {"relaxation_and_ground_state": ["The learned potential PET-MAD, first guess at the structure, which DFT may not use (4 atoms): 10 s on 4 vCPUs (Intel Xeon).", "r²SCAN single point, 12 runs: from 6 s (4 atoms, 392 k-points, light settings) to 25 s (8 atoms, 192 k-points, spin-polarised, light settings) on 4 vCPUs (AMD EPYC), summing to 2.4 min.", "r²SCAN relaxation (4 atoms, 384 k-points, 5 steps): 16 s on 4 vCPUs (AMD EPYC).", "r²SCAN relaxation (4 atoms, 1,960 k-points, 5 steps): 14 s on 16 vCPUs (AMD EPYC).", "r²SCAN single point with band energies (4 atoms, 384 k-points, bands at 175 k-points): 11 s on 4 vCPUs (AMD EPYC).", "r²SCAN single point with density of states (4 atoms, 1,575 k-points): 17 s on 4 vCPUs (AMD EPYC).", "r²SCAN+SOC single point with density of states (4 atoms, 1,575 k-points): 17 s on 16 vCPUs (AMD EPYC).", "Together these used 21 vCPU-minutes."]}}